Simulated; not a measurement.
{"formula": "La3Ni4Ge2", "space_group": "C2/m", "property": "optical response and colour of a metal", "method": {"name": "r²SCAN", "program": "dft", "known_error": "In our tests on 21 metals, its reflectance near 633 nm missed the measured one by 4 percentage points in the median, but by 19 to 28 in copper, TiN and AuAl₂, and in an earlier test by 38 in VN."}, "notes": ["The spectrum is that of independent particles, without local fields or spin–orbit coupling. The free electrons' damping isn't calculated, but taken as 0.1 eV. The transitions between bands are smeared by 0.1 eV, and their lifetimes, which would smooth peaks and dips, are left out.", "A reflectance is a flat surface's at normal incidence, and the colour is that of its mirror reflection in daylight. They and ε are means over polarisations. The film is free-standing and has that mean ε, and the sunlight is AM1.5G. The sphere is far smaller than the wavelength, and a value for a range is a mean over photon energy.", "r²SCAN misplaces the f levels of La, so the transitions from or to them are unreliable.", "The lowest plasmon is taken as the first energy at which ε₁ rises through zero with an ε₂ under 2, or under 5 if that zero is sharp. The strongest peak of energy loss can lie far higher. Over 8 eV ε₁ often grazes zero, so the plasmon can be many eV wide, and another zero could have counted. Its energy hasn't been tested against measurement."], "structure": {"cell": {"a": 11.1, "b": 4.087, "c": 8.294, "beta": 100.84}, "sites": [["La", "2a", 0, 0, 0], ["La", "4i", 0.3364, 0, 0.3288], ["Ni", "4i", 0.0542, 0, 0.3897], ["Ni", "4i", 0.2766, 0, 0.941], ["Ge", "4i", 0.3873, 0, 0.7181]], "relaxed_in": "r²SCAN", "starting_structure": "a calculated one from the Alexandria database"}, "values": {"unscreened_plasma_energy_of_free_electrons_eV": 2.67, "least_unscreened_plasma_energy_over_polarisations_eV": 1.62, "polarisation_of_plasmon_and_onset": "in the direction in which the crystal conducts best", "lowest_plasmon_eV": 12.9, "interband_onset_eV": null, "reflectance_percent": {"450 nm": 48, "550 nm": 55, "633 nm": 59, "650 nm": 60}, "permittivity_at_633_nm": {"ε1": -5.8, "ε2": 17}, "interband_ε2": {"0.5 eV": 76, "0.75 eV": 46, "1 eV": 35, "1.25 eV": 34, "1.5 eV": 26, "2 eV": 16, "3 eV": 11, "5 eV": 6.8}, "plasmonic_quality_−ε1/ε2_at_633_nm": 0.34, "colour_CIELAB": {"L*": 79, "a*": 2, "b*": 7, "C*": 7}, "sunlight_absorbed_by_an_opaque_piece_percent": 40, "daylight_through_a_10_nm_film_percent": 30, "width_of_hyperbolic_range_eV": 0.0, "absorption_of_a_small_sphere_in_water_um2_per_um3": {"400 to 700 nm": 20, "700 to 1350 nm": 5.0}, "mean_interband_ε2_from_800_to_2500_nm": 40}, "ground_state": {"method": "r²SCAN", "program": "dft", "energy_above_hull_meV_per_atom": 64, "magnetic_order": "none"}, "notes_on_the_results": {"notes": ["The free electrons' plasma energy is 2.67 eV (3.3 along b, 2.8 at 35° from c and 1.6 at 45° from a). The plasmon is given for light polarised in the direction in which the crystal conducts best. That polarisation's ε₁ first rises through zero at 1.03 eV, but with an ε₂ of 34 that is too damped to count as a plasmon. The lowest zero that is sharp, or has little loss, is the plasmon at 12.90 eV.", "For light polarised in the direction in which the crystal conducts best, the ε₂ of the transitions between bands is already over 1 at 0.3 eV, the lowest energy that is looked at, so no onset is given. A clear window, in which it stays under 1 just above the plasmon, is looked for only where the plasmon lies under 5 eV.", "At 633 nm, by axis, ε is −9.1 + 17i along b, −8.5 + 16i at 15° from c and 0.26 + 17i at 26° from a. Depending on the polarisation, the reflectance runs from 51 to 64%, a contrast of 12 points by the unrounded values.", "The absorption of a small sphere of it in water has no strong, clear peak between 0.5 and 5 eV, but rises to 62 μm² per μm³ by 5 eV. The sphere's plasmon needs ε₁ near −3.5 and a small ε₂.", "From 3.92 eV to 5.31 eV, ε₁ is negative for one polarisation and positive for another, and that is the widest of several such stretches. But to count as hyperbolic it has to be larger in size than ε₂ in both, and no such range is 0.05 eV wide. Within that stretch it comes nearest at 4.44 eV, where ε is −1.6 + 5.5i at 35° from c and 1.6 + 7.4i at 46° from a."]}, "run_times": {"this_property": ["r²SCAN single point with independent-particle optics (9 atoms, 384 k-points, 178 bands, k·p interpolation between the k-points): 95 s on 16 vCPUs (AMD EPYC)."]}}